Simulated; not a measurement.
{"formula": "Sr2PdGe2", "space_group": "C2/m", "property": "relaxed structure and formation energy", "method": {"name": "r²SCAN", "program": "dft", "known_error": "On alloys and other crystals with few anions or none in our tests, it missed measured formation enthalpies by 0.05 eV per atom and volumes by 1.5% on average. Its competing phases and elements may have used any of our builds. Put on one zero, their energies agreed within 0.13 meV per atom in nine of ten, but about one magnetic run in fifty ended in another state."}, "notes": ["A learned potential took the relaxation's first steps, and DFT finished it. No distortion of lower symmetry was looked for, except any that an order of spins or orbitals brings, so the crystal may be unstable against one.", "The hull is built from a list of measured and predicted phases of these elements, in the same method. Most of those were relaxed by a learned potential and then loosely by DFT, which in a few left the potential's cell as it was.", "In our tests the cohesive energies of 22 transition metals missed by 0.4 eV per atom on average, and a compound carries its elements' errors in proportion.", "The states at the Fermi level are averaged over about 0.1 eV.", "A label such as Sr1 counts that element's sites, in the structure's order.", "The formation energy is relative to fcc Sr (ferromagnetic in r²SCAN, unlike the real metal; the moments lower that metal by about 8 meV per Sr atom), fcc Pd (ferromagnetic in r²SCAN, unlike the real metal; the moments lower that metal by about 10 meV per Pd atom) and diamond Ge.", "Our list of phases has no other structure of this formula, so none was compared."], "values": {"formation_energy_eV_per_atom": -0.733, "energy_above_hull_meV_per_atom": 34, "cohesive_energy_eV_per_atom": 3.82, "band_gap_eV": 0.0, "states_at_fermi_level_per_eV_per_atom": 0.51, "unenhanced_sommerfeld_coefficient_mJ_per_K2_per_mol_of_atoms": 1.2, "density_g_per_cm3": 5.47, "volume_Å3_per_atom": 25.9, "magnetic_order": "none", "dimensions_of_bonding": 3, "is_polar": false, "nearest_neighbours_Å": {"Ge–Ge": 2.42, "Pd–Ge": 2.56, "Sr–Ge": 3.18}, "neighbours": {"Sr1": "6 Ge at 3.18 to 3.43 Å, 2 Pd at 3.21 Å and 3 Sr (2 at 3.91 and 1 at 3.92 Å)", "Sr2": "7 Ge at 3.26 to 3.48 Å and 4 Pd (1 at 3.31, 2 at 3.33 and 1 at 3.36 Å)", "Pd": "3 Ge (2 at 2.56 and 1 at 2.60 Å) and 6 Sr at 3.21 to 3.36 Å", "Ge1": "1 Ge at 2.42 Å, 2 Pd at 2.56 Å and 6 Sr at 3.18 to 3.48 Å", "Ge2": "1 Ge at 2.59 Å, 1 Pd at 2.60 Å (Ge–Ge–Pd 113°) and 7 Sr at 3.22 to 3.43 Å"}, "lowest_mixture_of_other_formulas": [{"formula": "SrPdGe", "space_group": "P2_1/c", "share_of_atoms": 0.6, "formation_energy_eV_per_atom": -0.797, "structure_is_from": "Alexandria"}, {"formula": "SrGe", "space_group": "Cmcm", "share_of_atoms": 0.4, "formation_energy_eV_per_atom": -0.721, "structure_is_from": "the Materials Project"}], "energy_above_that_mixture_meV_per_atom": 34}, "structure": {"cell": {"a": 11.508, "b": 4.467, "c": 11.239, "beta": 116.29}, "sites": [["Sr", "4i", 0.0992, 0, 0.3964], ["Sr", "4i", 0.2884, 0, 0.8482], ["Pd", "4i", 0.4379, 0, 0.1817], ["Ge", "4i", 0.0426, 0, 0.9188], ["Ge", "4i", 0.3944, 0, 0.3896]], "relaxed_in": "r²SCAN", "before_relaxation": {"source": "a calculated one from the Alexandria database", "space_group": "C2/m", "cell": {"a": 11.567, "b": 4.509, "c": 11.302, "beta": 116.58}, "sites": [["Sr", "4i", 0.099, 0, 0.3971], ["Sr", "4i", 0.2888, 0, 0.8476], ["Pd", "4i", 0.4368, 0, 0.1813], ["Ge", "4i", 0.0426, 0, 0.9181], ["Ge", "4i", 0.3927, 0, 0.3889]]}}, "notes_on_the_results": {"notes": ["The relaxed crystal is itself among the listed phases, one from Alexandria.", "No lower state came from starting with parallel or opposed spins."]}, "run_times": {"relaxation_and_ground_state": ["The learned potential PET-MAD, first guess at the structure, which DFT may not use (10 atoms): 12 s on 4 vCPUs (AMD EPYC).", "r²SCAN single point, 3 runs (10 atoms): from 15 s (128 k-points, light settings) to 22 s (192 k-points, light settings) on 4 vCPUs (AMD EPYC), summing to 55 s.", "r²SCAN single point, 8 runs: from 8 s (10 atoms, 128 k-points, spin-polarised, light settings) to 34 s (20 atoms, 96 k-points, spin-polarised, light settings) on 16 vCPUs (AMD EPYC), summing to 2.1 min.", "r²SCAN relaxation, 2 runs (10 atoms): 16 s (180 k-points, 6 steps) and 17 s (400 k-points, 5 steps) on 16 vCPUs (AMD EPYC).", "r²SCAN single point with band energies (10 atoms, 200 k-points, bands at 278 k-points): 24 s on 16 vCPUs (AMD EPYC).", "Together these used 53 vCPU-minutes."]}}